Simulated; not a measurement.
{"material": "amorphous Zn₀.₈Ga₀.₂O₁.₁ on GaN", "family": "amorphous insulators on GaN and silicon carbide", "design": {"channel": "GaN", "host": "Zn", "guest": "Ga", "share": 0.2, "nitrogen": 0}, "what": "one cell of amorphous Zn₀.₈Ga₀.₂O₁.₁", "formula": "Ga14Zn56O77", "method": "Quenched from the melt with the learned potential PET-MAD, which also gave the vibrations, and relaxed with its cell in r²SCAN (our DFT code). The gap with vibrations is from one snapshot, so its difference from the gap at rest is noisy. A gap is at Γ. It passes over one filled level for every 20 anions, and up to as many empty ones that are spread over fewer than ten atoms. The optical permittivity is from r²SCAN in VASP.", "check_against_measurements": {"summary": "Barriers for holes were compared with 18 photoemission values from three groups, mostly of simple oxides on GaN. A change of insulator within one group's values was 0.63 eV off, against 1.03 eV for predicting no change, but among the metal oxides alone it was hardly better than predicting no change. Barriers for electrons failed the same check (1.6 eV off, no better than no change), and oxynitrides, the interface's own dipole and the other properties are unchecked.", "properties": {"barrier for holes": {"bar": "missed, with an error in a change of 0.63 eV, where 0.5 was allowed and predicting no change gives 1.03", "least_change_taken_as_resolved": "0.65 eV"}}, "failed": {"barrier for electrons": "an error in a change of 1.63 eV, against a bar of 0.50 and 1.60 for predicting no change"}}, "known_limit": "Against 12 measured cases on GaN and SiC, ten of this method's conduction edges were within about 0.8 eV, as often high as low. MgO's was about 3 eV too low, and that of an oxide of Al and Ti 1.5 eV too high. So a change in the barrier for electrons between insulators was no better than predicting none.", "caveats": ["By our own rule, a cell is partly crystallised if its cations' strongest Bragg peak is over half a perfect crystal's. Glassy ones have 0.15 to 0.4 of it, and some lie between.", "The hybrid's gaps of these glasses can miss those of real films by about 2 eV either way. Silica's is 9.9 eV against a measured 8.9 (Afanas'ev and Stesmans, 2000), and MgO's barriers on GaN are 2.3 eV for holes and 0.1 for electrons, against a measured 1.2 and 2.8 (Supardan and colleagues, 2019)."], "quench_ps": 15.6, "partly_crystallised": false, "density_g_cm3": 4.991, "optical_permittivity_zz": 3.768, "gap_ev": {"r2scan": 1.486, "hse06": 2.686, "dielectric_dependent_pbe0": 3.559, "dielectric_dependent_pbe0_with_vibrations": 3.448}, "cations": {"Ga": {"anions_around": 4.071, "median_bond_angstrom": 1.851}, "Zn": {"anions_around": 3.893, "median_bond_angstrom": 1.975}}, "largest_force_left_ev_angstrom": 0.039, "structure_from_learned_potential": {"lattice_angstrom": [[12.538, 0.0, 0.0], [0.0, 12.538, 0.0], [0.0, 0.0, 12.538]], "sites_fractional": [["O", 0.8808, 0.1248, 0.3578], ["Zn", 0.3296, 0.5911, 0.0203], ["Ga", 0.0058, 0.1575, 0.0806], ["Zn", 0.6705, 0.3987, 0.9706], ["Ga", 0.7252, 0.8219, 0.0506], ["Ga", 0.1014, 0.4691, 0.7397], ["O", 0.8639, 0.2077, 0.5712], ["O", 0.0214, 0.7475, 0.9694], ["Zn", 0.7594, 0.3983, 0.2283], ["O", 0.6828, 0.1129, 0.4505], ["O", 0.0825, 0.982, 0.3789], ["O", 0.0646, 0.3413, 0.6829], ["Ga", 0.1543, 0.7036, 0.6434], ["Zn", 0.7464, 0.6424, 0.4589], ["O", 0.0673, 0.0637, 0.6348], ["Zn", 0.7444, 0.9847, 0.5075], ["O", 0.9192, 0.18, 0.8], ["O", 0.0461, 0.9645, 0.8623], ["O", 0.0951, 0.9038, 0.1268], ["O", 0.246, 0.452, 0.7511], ["Ga", 0.7509, 0.4243, 0.5894], ["O", 0.5225, 0.1209, 0.2149], ["O", 0.9295, 0.7954, 0.7301], ["Zn", 0.0172, 0.6586, 0.4396], ["Zn", 0.5704, 0.8276, 0.4152], ["Zn", 0.3916, 0.6498, 0.7352], ["Zn", 0.8044, 0.8546, 0.805], ["O", 0.2437, 0.8502, 0.9665], ["Zn", 0.3565, 0.1808, 0.5285], ["Zn", 0.7309, 0.6414, 0.2274], ["O", 0.7647, 0.3923, 0.7305], ["Zn", 0.6064, 0.1982, 0.5688], ["O", 0.6054, 0.5168, 0.8983], ["O", 0.1523, 0.7766, 0.7684], ["O", 0.9047, 0.0593, 0.0398], ["O", 0.4392, 0.3223, 0.8477], ["Zn", 0.5934, 0.7925, 0.6387], ["Zn", 0.9433, 0.835, 0.5784], ["O", 0.174, 0.3551, 0.0356], ["O", 0.7783, 0.4147, 0.0804], ["O", 0.4397, 0.5034, 0.6635], ["Ga", 0.3426, 0.9757, 0.3654], ["Zn", 0.528, 0.62, 0.3185], ["O", 0.653, 0.7093, 0.3503], ["Zn", 0.2678, 0.7233, 0.2607], ["Zn", 0.4186, 0.3236, 0.0024], ["Zn", 0.9284, 0.6545, 0.0507], ["O", 0.8839, 0.6881, 0.5176], ["O", 0.6469, 0.1737, 0.7076], ["Zn", 0.3562, 0.7338, 0.4802], ["O", 0.5036, 0.7212, 0.5181], ["O", 0.2813, 0.0065, 0.7732], ["O", 0.0607, 0.5905, 0.6666], ["Zn", 0.559, 0.3506, 0.4094], ["Ga", 0.0298, 0.8174, 0.8391], ["Zn", 0.9886, 0.2312, 0.324], ["O", 0.1804, 0.2163, 0.8418], ["Zn", 0.1318, 0.8381, 0.3943], ["Ga", 0.8923, 0.4583, 0.3958], ["Zn", 0.596, 0.6124, 0.0197], ["O", 0.3868, 0.5998, 0.8848], ["O", 0.1351, 0.1085, 0.0283], ["O", 0.8881, 0.4442, 0.5404], ["O", 0.9628, 0.2777, 0.01], ["O", 0.2874, 0.839, 0.3812], ["Zn", 0.3744, 0.0885, 0.1437], ["O", 0.1136, 0.704, 0.3159], ["O", 0.7452, 0.1829, 0.148], ["Zn", 0.9447, 0.906, 0.0838], ["Zn", 0.7916, 0.0395, 0.1672], ["Zn", 0.8098, 0.263, 0.0297], ["Zn", 0.3428, 0.5066, 0.376], ["Zn", 0.5274, 0.5686, 0.552], ["Ga", 0.3166, 0.4336, 0.6209], ["Zn", 0.1427, 0.0661, 0.767], ["O", 0.8174, 0.606, 0.7846], ["O", 0.0119, 0.5421, 0.1094], ["O", 0.4243, 0.8586, 0.8489], ["Zn", 0.9174, 0.0895, 0.6601], ["Zn", 0.9026, 0.0452, 0.8842], ["Zn", 0.0307, 0.2771, 0.8236], ["Zn", 0.5267, 0.4397, 0.165], ["Zn", 0.1497, 0.7662, 0.0587], ["O", 0.248, 0.4706, 0.4964], ["Zn", 0.5468, 0.9537, 0.1882], ["Zn", 0.2964, 0.2927, 0.7773], ["O", 0.709, 0.262, 0.9064], ["O", 0.297, 0.6918, 0.6188], ["O", 0.3462, 0.1947, 0.0383], ["Ga", 0.1397, 0.4183, 0.4104], ["O", 0.8891, 0.937, 0.2321], ["O", 0.3331, 0.2871, 0.6275], ["O", 0.4139, 0.9374, 0.124], ["O", 0.282, 0.0552, 0.2609], ["O", 0.0576, 0.1594, 0.2147], ["O", 0.0116, 0.4446, 0.862], ["Zn", 0.4636, 0.4756, 0.8289], ["O", 0.6847, 0.926, 0.1451], ["O", 0.0725, 0.2951, 0.4371], ["Zn", 0.2502, 0.41, 0.1493], ["O", 0.6566, 0.8678, 0.7668], ["Zn", 0.5594, 0.788, 0.855], ["Zn", 0.5488, 0.0991, 0.3688], ["O", 0.0279, 0.5145, 0.3764], ["Zn", 0.1364, 0.023, 0.2241], ["O", 0.7875, 0.5368, 0.3305], ["Zn", 0.5675, 0.2213, 0.8459], ["O", 0.8873, 0.9445, 0.4934], ["O", 0.8551, 0.327, 0.338], ["O", 0.3772, 0.6513, 0.3379], ["Zn", 0.0989, 0.5786, 0.2258], ["O", 0.6106, 0.3434, 0.2634], ["O", 0.4915, 0.2139, 0.4612], ["O", 0.638, 0.8904, 0.5362], ["O", 0.5864, 0.5803, 0.1717], ["O", 0.2173, 0.4577, 0.2866], ["Ga", 0.2128, 0.2218, 0.9873], ["Zn", 0.6602, 0.0252, 0.7688], ["O", 0.5498, 0.6802, 0.7377], ["Ga", 0.7952, 0.2159, 0.4397], ["O", 0.6816, 0.5557, 0.578], ["O", 0.6879, 0.3242, 0.4993], ["Zn", 0.9798, 0.3075, 0.5676], ["O", 0.7948, 0.6996, 0.1051], ["Ga", 0.9333, 0.9893, 0.359], ["O", 0.8312, 0.8713, 0.962], ["O", 0.819, 0.006, 0.7534], ["O", 0.0855, 0.7745, 0.5323], ["O", 0.5443, 0.0712, 0.8659], ["Ga", 0.6089, 0.2264, 0.1646], ["O", 0.3854, 0.456, 0.0921], ["Zn", 0.1486, 0.9666, 0.986], ["O", 0.5596, 0.3203, 0.0617], ["O", 0.6005, 0.7614, 0.9984], ["Zn", 0.2732, 0.8552, 0.8096], ["Zn", 0.9073, 0.641, 0.6677], ["Zn", 0.1453, 0.0465, 0.5116], ["Zn", 0.4174, 0.0227, 0.8205], ["Zn", 0.8719, 0.4665, 0.8092], ["Zn", 0.3951, 0.874, 0.9968], ["O", 0.237, 0.656, 0.1236], ["O", 0.4934, 0.4886, 0.4136], ["O", 0.2965, 0.0509, 0.4876], ["Zn", 0.6695, 0.5863, 0.7632], ["Zn", 0.7805, 0.2404, 0.7656], ["O", 0.4914, 0.9513, 0.3521], ["Zn", 0.0275, 0.4186, 0.0228]]}, "structure_after_r2scan": {"lattice_angstrom": [[12.82, 0.177, -0.217], [0.177, 12.593, -0.142], [-0.217, -0.142, 12.103]], "sites_fractional": [["O", 0.8795, 0.125, 0.3478], ["Zn", 0.3313, 0.5835, 0.0335], ["Ga", 0.0099, 0.1541, 0.0826], ["Zn", 0.6694, 0.398, 0.965], ["Ga", 0.7296, 0.8161, 0.0523], ["Ga", 0.1045, 0.469, 0.7419], ["O", 0.8671, 0.2114, 0.5704], ["O", 0.014, 0.7567, 0.9822], ["Zn", 0.7503, 0.3969, 0.2364], ["O", 0.687, 0.1039, 0.4502], ["O", 0.0853, 0.9859, 0.3895], ["O", 0.0815, 0.3435, 0.6686], ["Ga", 0.1543, 0.6979, 0.6481], ["Zn", 0.7394, 0.6624, 0.4564], ["O", 0.068, 0.0761, 0.6396], ["Zn", 0.7419, 0.9693, 0.498], ["O", 0.9249, 0.185, 0.8013], ["O", 0.0461, 0.961, 0.864], ["O", 0.103, 0.9053, 0.1326], ["O", 0.2474, 0.459, 0.7631], ["Ga", 0.7491, 0.4268, 0.5839], ["O", 0.5261, 0.1161, 0.2065], ["O", 0.9226, 0.7933, 0.7303], ["Zn", 0.0151, 0.6622, 0.4343], ["Zn", 0.5666, 0.8231, 0.4069], ["Zn", 0.4104, 0.6744, 0.7526], ["Zn", 0.8024, 0.8637, 0.8006], ["O", 0.247, 0.8412, 0.9735], ["Zn", 0.3611, 0.1941, 0.5213], ["Zn", 0.7133, 0.6275, 0.2127], ["O", 0.7633, 0.3914, 0.7297], ["Zn", 0.609, 0.2007, 0.5639], ["O", 0.6076, 0.5125, 0.8871], ["O", 0.1449, 0.7674, 0.7806], ["O", 0.9108, 0.0553, 0.0437], ["O", 0.4378, 0.3221, 0.8431], ["Zn", 0.607, 0.7872, 0.6306], ["Zn", 0.9359, 0.8304, 0.5752], ["O", 0.1686, 0.3508, 0.0356], ["O", 0.7677, 0.4147, 0.0856], ["O", 0.4362, 0.5195, 0.6689], ["Ga", 0.3449, 0.976, 0.3806], ["Zn", 0.5139, 0.6143, 0.3088], ["O", 0.6352, 0.7, 0.3366], ["Zn", 0.2601, 0.7259, 0.2688], ["Zn", 0.4121, 0.3159, 0.0002], ["Zn", 0.9245, 0.6545, 0.0512], ["O", 0.8837, 0.6881, 0.5111], ["O", 0.6452, 0.1784, 0.7087], ["Zn", 0.3541, 0.7391, 0.493], ["O", 0.5011, 0.7311, 0.5226], ["O", 0.2775, 0.9995, 0.7888], ["O", 0.0621, 0.5882, 0.6655], ["Zn", 0.5525, 0.3524, 0.4082], ["Ga", 0.0231, 0.816, 0.8423], ["Zn", 0.9836, 0.2343, 0.319], ["O", 0.188, 0.2164, 0.8323], ["Zn", 0.1316, 0.8403, 0.4058], ["Ga", 0.8898, 0.4653, 0.3963], ["Zn", 0.5571, 0.6226, 0.9951], ["O", 0.4135, 0.6054, 0.9115], ["O", 0.1296, 0.1093, 0.0121], ["O", 0.8854, 0.4488, 0.5462], ["O", 0.955, 0.2799, 0.0368], ["O", 0.2835, 0.8442, 0.3918], ["Zn", 0.3738, 0.0848, 0.1459], ["O", 0.1116, 0.7068, 0.3168], ["O", 0.7419, 0.1781, 0.1516], ["Zn", 0.9515, 0.9, 0.0845], ["Zn", 0.8031, 0.0396, 0.1718], ["Zn", 0.8082, 0.2625, 0.0403], ["Zn", 0.3343, 0.5117, 0.3825], ["Zn", 0.5268, 0.5755, 0.5544], ["Ga", 0.3145, 0.4517, 0.6279], ["Zn", 0.1413, 0.0631, 0.7775], ["O", 0.8256, 0.6016, 0.7851], ["O", 0.012, 0.5428, 0.104], ["O", 0.4189, 0.833, 0.8331], ["Zn", 0.9171, 0.0841, 0.6509], ["Zn", 0.9095, 0.0513, 0.8828], ["Zn", 0.0405, 0.2708, 0.7993], ["Zn", 0.5275, 0.4357, 0.154], ["Zn", 0.15, 0.7634, 0.0614], ["O", 0.2368, 0.4904, 0.504], ["Zn", 0.5617, 0.9657, 0.1403], ["Zn", 0.2956, 0.296, 0.7705], ["O", 0.712, 0.2561, 0.9079], ["O", 0.2964, 0.7022, 0.6339], ["O", 0.3411, 0.1926, 0.041], ["Ga", 0.135, 0.4236, 0.4157], ["O", 0.8982, 0.9288, 0.2367], ["O", 0.3348, 0.3057, 0.6185], ["O", 0.4259, 0.9424, 0.1043], ["O", 0.2883, 0.0476, 0.2634], ["O", 0.0662, 0.1556, 0.2212], ["O", 0.0142, 0.434, 0.8574], ["Zn", 0.4685, 0.4727, 0.8245], ["O", 0.6976, 0.9284, 0.1471], ["O", 0.0725, 0.3, 0.4338], ["Zn", 0.2485, 0.4021, 0.1533], ["O", 0.6551, 0.8822, 0.7526], ["Zn", 0.5707, 0.8086, 0.8503], ["Zn", 0.5506, 0.0919, 0.3645], ["O", 0.0217, 0.5161, 0.3751], ["Zn", 0.1423, 0.0207, 0.2365], ["O", 0.7796, 0.5366, 0.3293], ["Zn", 0.5677, 0.222, 0.8522], ["O", 0.8928, 0.9588, 0.5063], ["O", 0.855, 0.3285, 0.3419], ["O", 0.371, 0.6531, 0.3446], ["Zn", 0.1026, 0.5781, 0.2229], ["O", 0.6057, 0.3418, 0.2604], ["O", 0.4932, 0.2146, 0.4546], ["O", 0.6903, 0.8345, 0.5117], ["O", 0.5677, 0.5799, 0.1543], ["O", 0.212, 0.4583, 0.2905], ["Ga", 0.2101, 0.2195, 0.9847], ["Zn", 0.6611, 0.0354, 0.7665], ["O", 0.5666, 0.685, 0.7418], ["Ga", 0.7941, 0.2125, 0.4362], ["O", 0.6793, 0.5585, 0.574], ["O", 0.6874, 0.3212, 0.4939], ["Zn", 0.9783, 0.3093, 0.5628], ["O", 0.7942, 0.6947, 0.1084], ["Ga", 0.9396, 0.9925, 0.366], ["O", 0.8265, 0.8661, 0.9606], ["O", 0.8185, 0.0137, 0.7521], ["O", 0.0814, 0.7734, 0.5376], ["O", 0.5395, 0.0699, 0.8631], ["Ga", 0.608, 0.2227, 0.1601], ["O", 0.3789, 0.4445, 0.0975], ["Zn", 0.1555, 0.9627, 0.9927], ["O", 0.557, 0.3111, 0.049], ["O", 0.5984, 0.7702, 0.9993], ["Zn", 0.2642, 0.8493, 0.808], ["Zn", 0.9089, 0.635, 0.6641], ["Zn", 0.1516, 0.0606, 0.5206], ["Zn", 0.4129, 0.0202, 0.827], ["Zn", 0.8759, 0.4603, 0.8059], ["Zn", 0.3962, 0.8499, 0.9905], ["O", 0.2324, 0.6495, 0.1281], ["O", 0.4844, 0.4887, 0.4148], ["O", 0.2974, 0.0631, 0.4981], ["Zn", 0.6795, 0.5819, 0.7635], ["Zn", 0.7828, 0.2398, 0.7654], ["O", 0.4886, 0.9543, 0.384], ["Zn", 0.024, 0.412, 0.0243]]}, "run_times": ["r²SCAN and HSE06 on the channel's crystal in our DFT code (4 atoms): 11 s on 16 vCPUs (Intel Xeon).", "melt, quench and vibrations of the glass with PET-MAD, 6 runs (147 atoms): 1,848 to 3,832 s each on 4 vCPUs (AMD EPYC, Intel Xeon).", "r²SCAN relaxation of the glass in our DFT code, 6 runs (147 atoms): 253 to 1,046 s each on 16 vCPUs (Intel Xeon).", "levels of the glass in our DFT code, once with HSE06 and twice with dielectric-dependent PBE0, 6 runs (147 atoms): 1,104 to 1,417 s each on 16 vCPUs (Intel Xeon).", "melt and quench of the insulator on the channel with PET-MAD, 10 runs (324 atoms): 1,195 to 1,860 s each on 16 vCPUs (AMD EPYC, Intel Xeon).", "r²SCAN relaxation of the stack in our DFT code, 10 runs (414 atoms): 522 to 1,761 s each on 16 vCPUs (Intel Xeon)."]}